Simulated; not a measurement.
{"fragment": "cyclo[CH(SiH2)CHCHCHCH]", "formula": "SiC5H7", "face": "δ-Ni₂Si(100)", "about": "Part of a network of reactions for the thermal atomic layer deposition of Ni2Si on itself. The slab was cut from the crystal at rev-vdW-DF2's lattice (a = 5.016, b = 3.715, c = 7.040 Å), and is 6.9 Å thick, with its lowest 44% of atoms held and Ni outermost. In rev-vdW-DF2 it had the lowest surface energy, by only 1 to 3%, of 57 endings of 9 low-index faces that aren't polar, each in its smallest cell, at chemical potentials midway between those of the film's equilibria with its two neighbouring solids. In rev-vdW-DF2's tests of this slab with Cl, CO and an adatom, a finer k-mesh than the energies' moved an energy of adsorption by up to 0.007 eV (0.5%), a wider cell (where the site was the same) by 0.009 eV (0.7%), and more held layers by 0.07 eV (5.0%), where the percentages are of those energies' mean size. The film is taken to be this form of the crystal, though it may grow in another, or be amorphous.", "method": "Plane-wave PAW DFT. rev-vdW-DF2 made the structures and vibrations, from starts that learned potentials proposed, and r²SCAN+rVV10, optB88-vdW and RPBE are single points on those structures. optB88-vdW is close kin to rev-vdW-DF2, so their agreement shows little, and RPBE has no dispersion, so it binds large fragments too weakly. A star marks what is adsorbed. Each fragment is alone in its cell on a clean face, where a film that grows is crowded and rough. Energies are electronic, with no zero-point energy unless they say so. The slab is Ni48Si24, with its lowest 32 atoms held, in a cell of 1.05 nm² by 22.5 Å, with a dipole correction. Its k-mesh is 2×2 shifted for structures and 3×3 for energies, which are extrapolated from a Gaussian smearing of 0.2 eV. Each energy had a search for lower electronic states. rev-vdW-DF2's also tested for a magnet, and the other methods have spin only where it found one. Free molecules and solids were relaxed in rev-vdW-DF2 too, in cells and meshes of their own, and each method has one cutoff for them and the slab. Atoms count as bonded within 1.22 times the sum of their covalent radii plus 0.1 Å, and hollows of different stacking aren't told apart. Wavenumbers are with the slab held still, so by the reduced mass the stretch of a bond to one of its atoms is too low, by up to about half where that atom is much the lighter.", "search": "The learned potential PET-MAD relaxed 112 starts, which were made by docking it at random sites. It then tried 96 changes to the lowest. Another learned potential relaxed 144 more starts. DFT relaxed 5 of the proposed structures.", "known_errors": ["Against 9 binding energies of H, O and small molecules on Ru, Rh and Ir, derived from measurements, the mean absolute error was 0.33 eV (29% of the mean size) in rev-vdW-DF2, 0.49 (43%) in r²SCAN+rVV10, 0.33 (29%) in optB88-vdW and 0.29 (25%) in RPBE. In rev-vdW-DF2, all of them were too strong. RPBE's error is mostly that of NH₃ and two alkanes, which it binds too weakly or not at all. In rev-vdW-DF2, 7 differences between them of over 0.2 eV (0.61 on average) were 25% off, and 100% had the right sign. So rev-vdW-DF2 missed our pass mark (0.2 eV and 25%, with differences under 50% off and 85% right in sign). Trends between faces are barely tested. No measured case had a halogen, a precursor or a large ligand, or was on Mo or a compound.", "A random 75 early fragments were searched again, about three times as hard and from another seed. In rev-vdW-DF2 that found a state over 0.1 eV lower (3% of a mean formation energy) in 6 of them, by at most 0.8 eV. The larger ones among them had had about 50 to 65 starts on PET-MAD, where later ones have 112."], "first_starts_that_became_something_else_on_PET-MAD": {"cyclo[CH(SiH)CHCHCHCH]* + H*": 4, "[CH]1[CH][CH]2[SiH2][CH]2[CH]1*": 4, "(Cp)* + SiH2*": 4, "cyclo[CCHCH(SiH2)CHCH]* + H*": 3, "others": 2}, "formation_energy_eV": {"reaction": "SiH4(g) + 5 CH4(g) → cyclo[CH(SiH2)CHCHCHCH]* + 8.5 H2(g)", "rev-vdW-DF2": 3.0, "r²SCAN+rVV10": 3.42, "optB88-vdW": 3.3, "RPBE": 5.16, "range": "2.16 eV, 58% of their mean size (0.42 eV without RPBE)", "signs": "agree"}, "in_rev-vdW-DF2": {"bonded": "Si to 3 Ni and 2 Si; H to 1 Ni (×2); C to 1 Ni (×4)", "bonds_to_the_slab_Å": {"Si1–Ni(s)": [2.27, 2.27, 2.33], "Si1–Si(s)": [2.83, 2.83], "H2–Ni(s)": [1.66], "H3–Ni(s)": [1.66], "C6–Ni(s)": [2.08], "C8–Ni(s)": [2.11], "C10–Ni(s)": [2.11], "C12–Ni(s)": [2.08]}, "own_bonds_Å": {"Si1–H2": 1.65, "Si1–H3": 1.65, "Si1–C4": 1.93, "C4–C6": 1.52, "C6–C8": 1.43, "C8–C10": 1.49, "C4–C12": 1.52, "C10–C12": 1.43}, "bader_charge_e": -0.16, "bader_charges_e": {"Si1": 1.78, "C4": -0.6, "C6": -0.13, "C8": -0.13, "C10": -0.13, "C12": -0.13}, "work_function_eV": {"clean": 4.95, "with_it": 4.17}, "d_band_centre_of_the_bonded_atoms_when_clean_eV": -1.57, "largest_move_of_a_slab_atom_Å": 0.54, "wavenumbers_cm-1": "134 156 220 242 261 318 344 366 413 534 555 578 658 721 744 765 767 859 896 914 945 952 1015 1035 1042 1049 1150 1152 1215 1269 1308 1339 1479 1484 2857 2989 3001 3065 3067", "poses_and_their_eV_above_it_on_the_structures_mesh": [["Si to 3 Ni and 2 Si; H to 1 Ni (×2); C to 1 Ni (×4)", 0.0], ["Si to 2 Ni and 1 Si; H to 1 Ni; C to 1 Ni (×4)", 0.05], ["Si to 3 Ni and 3 Si; H to 1 Ni (×2); C to 1 Ni (×4)", 0.15]], "structure_Å": "Si1 0.00 0.00 0.97; H2 -0.29 1.50 1.61; H3 1.51 -0.21 1.61; C4 -1.17 -1.23 1.88; H5 -0.98 -1.03 2.96; C6 -0.93 -2.73 1.67; H7 -0.04 -3.19 2.12; C8 -2.19 -3.40 1.62; H9 -2.36 -4.37 2.08; C10 -3.27 -2.37 1.62; H11 -4.24 -2.60 2.08; C12 -2.67 -1.07 1.67; H13 -3.18 -0.22 2.12; Ni(s) -0.04 -0.04 -1.36; Si(s) -2.24 0.43 -0.71; Si(s) 0.55 -2.21 -0.71; Ni(s) -0.65 1.98 0.06; Ni(s) 2.01 -0.54 0.06; Ni(s) -1.11 -3.68 -0.17; Ni(s) -3.62 -1.30 -0.17"}, "run_times": ["a search for a fragment's poses with the learned potential PET-MAD (85 atoms): 584 s on 16 vCPUs (AMD EPYC).", "relaxations with a learned potential, and not DFT (85 atoms): 32 s on one shared H100.", "rev-vdW-DF2 relaxation of a slab, 6 runs (72 to 85 atoms): 23 to 107 s each on 16 vCPUs (AMD EPYC).", "rev-vdW-DF2 single point on a slab, with a search for lower electronic states, 4 runs (72 to 85 atoms): 21 to 294 s each on 16 vCPUs (AMD EPYC).", "r²SCAN+rVV10 single point on a slab, with a search for lower electronic states, 2 runs (72 to 85 atoms): 89 to 170 s each on 16 vCPUs (AMD EPYC).", "optB88-vdW single point on a slab, with a search for lower electronic states, 2 runs (72 to 85 atoms): 32 to 37 s each on 16 vCPUs (AMD EPYC).", "RPBE single point on a slab, with a search for lower electronic states, 2 runs (72 to 85 atoms): 26 to 42 s each on 16 vCPUs (AMD EPYC).", "rev-vdW-DF2 force constants of an adsorbate by finite differences in the DFT code, 3 runs (85 atoms): 298 to 418 s each on 16 vCPUs (AMD EPYC)."]}